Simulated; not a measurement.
{"film": "amorphous In–Ga–Zn oxide (In:Ga:Zn = 1:2:1)", "defect": "an oxygen vacancy", "method": "Plane-wave PAW DFT in VASP 6.6.1, with the potentials In_d, Ga_d_GW, Zn, O and H, at 450 eV, in a periodic amorphous cell of about 72 metal atoms, made self-consistent at the one k-point (¼, ¼, ¼). Each run begins with a rough one in PBEsol, which in a charged cell gives a BRMIX warning, as it starts from neutral atoms. Every run is a single point at a structure that r²SCAN relaxed in our DFT code, in a cell that a learned potential had quenched. A defect's structure is a minimum from a search about one site. It needn't be the lowest there, nor its charge the stable one. The cell has one defect for about 100 O, and a uniform background cancels any charge. Its O are matched to the perfect film's by the least movement, which also names any vacant site, and a distance from the defect is from the nearest of that site and its H. r²SCAN and LAK are meta-GGAs, and HSE06 is a screened hybrid. A quadrupole coupling, as NMR sees it, is C_Q = eQV_zz/h, where V_zz is the largest principal value in size of the electric field gradient at the nucleus, with the atoms at rest and no spin. η is that tensor's asymmetry, from 0 to 1, and near 1 the sign of C_Q means little. Q is 2.85783 for ²H, −25.58 for ¹⁷O, 772 for ¹¹⁵In, 107 for ⁷¹Ga and 122 for ⁶⁷Zn, in mb (Pyykkö, Mol. Phys. 116, 1328, 2018), the last good to 8%. The cores are frozen, so their polarisation is left out. The atoms described are any H, any hydroxyl's O, the nearest metal to any H on metal and, where electrons are trapped, the nearby metal or pair of metals whose spheres gain most s electrons in r²SCAN. Beside an H, those must also match the metals that hold the electrons in our DFT code. If that leaves no O or no metal, the most changed one is added, which is that within 4 Å whose 1s level the defect moves most, up or down. In, Ga and Zn count as bonded to O within 2.65, 2.35 and 2.5 Å, and to H within 2.45, 2.2 and 2.25, and H to O within 1.3.", "film's_making": "The film is modelled by 8 cubic, periodic and stoichiometric cells of 171 atoms, with no surface and no hydrogen of their own. A learned potential cooled each from a melt, at 10 K/ps from 1,900 to 700 K, at no pressure. r²SCAN relaxed the cells to zero pressure, though a cube keeps a shear stress of about 1 GPa, and aged them: it put a vacancy (neutral, and +2) or a proton at each O, or a hydride beside each metal atom, relaxed, undid that and relaxed again, and kept any form that was over 0.04 eV lower with no O–O or metal–metal bond. A wider search can still find lower ones. A sputtered or ALD film isn't made so, and its structure may differ.", "known_errors": "Against PySCF's r²SCAN with all electrons in 11 small molecules, the gradients at In, Ga and Zn were on average 10 to 12% too small with the usual potentials, and 2 to 4% with semicore ones, which free the next s and p shells. With either they were about 4% too small at O, and 3% too large at H. In four cells of amorphous InGaZnO₄, semicore potentials raised In's by 10%, Ga's by 9% and Zn's by 4%. No value here is corrected for that. In five defects' cells with the usual potentials, a cutoff of 600 eV or four k-points moved an element's in r²SCAN by under 1% on average. No larger cell was tried, and no second code has repeated a film.", "lab_check": "Against seven measured couplings of Zn, Ga and O in crystalline oxides and hydroxides, r²SCAN's median miss was 20%, which misses our bar of 15%, LAK's 20% and HSE06's 18%. r²SCAN's were 20 to 26% too small at three Ga, 43% at the one Zn, and up to 17% too large at three O. With semicore potentials, which we tried afterwards, its median miss was 18%. We found none at In or H, or in a film.", "series": "Quadrupole couplings: oxygen vacancies in amorphous In–Ga–Zn oxide (In:Ga:Zn = 1:2:1)", "cell": {"name": "cell 3, site 118", "atoms_with_no_defect": "In18 Ga36 Zn18 O99", "side_Å": 12.83, "film's_density_g/cm³": 5.66}, "charge": "0", "metals_about_the_vacant_site_in_the_perfect_film": "InGaZn", "atoms_within_4_Å_of_the_defect_or_described_below,_by_their_numbers_in_this_cell,_xyz_in_Å": "the vacant site: 0.00 0.00 0.00; Ga 49: 0.82 0.00 -1.39; Zn 62: -1.56 -0.32 0.87; In 13: 0.76 1.72 0.53; O 97: 2.24 1.21 -1.07; O 105: -0.58 -1.79 2.13; O 110: 1.78 -1.54 -1.67; O 96: 0.39 0.92 2.75; O 86: -0.41 2.63 -1.26; O 87: -2.72 1.04 -0.51; O 160: 0.08 0.31 -3.04; O 164: -2.96 -1.59 0.29; Zn 69: 0.59 -3.10 1.27; Ga 32: 0.38 -0.80 3.40; O 159: -2.61 0.71 2.24; O 127: 3.33 -0.32 1.07; Ga 52: -2.18 2.38 -1.64; O 165: -0.16 3.41 1.36; Zn 54: -3.51 -0.57 -1.26; O 84: 2.45 -2.80 0.74; O 130: 2.51 2.49 1.58; O 140: -0.38 -3.85 -0.37; Ga 44: -1.05 -0.94 -3.69", "nuclei": [{"nucleus": "¹⁷O of atom 87", "is": "the most changed O within 4 Å", "neighbours_(and_how_many_O_each_metal_has)": "Ga at 1.83 Å (4 O), Zn at 1.95 Å (4 O), In at 2.21 Å (6 O), Zn at 2.26 Å (4 O)", "from_the_defect_Å": 2.95, "in_the_perfect_film": "Ga at 1.82 Å (4 O), Zn at 1.93 Å (4 O), In at 2.18 Å (6 O), Zn at 2.37 Å (5 O)", "moved_from_there_Å": 0.07, "in_the_perfect_film_in_r²SCAN": {"C_Q_MHz": 3.61, "η": 0.53}, "C_Q_MHz": {"r²SCAN": 2.44, "LAK": 2.32, "HSE06": 2.6}, "η": {"r²SCAN": 0.84, "LAK": 0.83, "HSE06": 0.81}}, {"nucleus": "¹¹⁵In of atom 13", "is": "a metal with a share of the trapped electrons", "neighbours": "O at 2.09, 2.18, 2.24, 2.33 and 2.39 Å; nearest metal Ga at 2.59 Å", "from_the_defect_Å": 1.96, "in_the_perfect_film": "O at 2.06, 2.10, 2.14, 2.17, 2.29 and 2.47 Å; nearest metal Ga at 2.80 Å", "moved_from_there_Å": 0.16, "s_electrons_gained_in_r²SCAN": 0.07, "in_the_perfect_film_in_r²SCAN": {"C_Q_MHz": 268, "η": 0.88}, "C_Q_MHz": {"r²SCAN": -265, "LAK": -270, "HSE06": -279}, "η": {"r²SCAN": 0.76, "LAK": 0.74, "HSE06": 0.76}}, {"nucleus": "⁷¹Ga of atom 49", "is": "a metal with a share of the trapped electrons", "neighbours": "O at 1.84, 1.84 and 1.89 Å; nearest metal In at 2.59 Å", "from_the_defect_Å": 1.61, "in_the_perfect_film": "O at 1.82, 1.82, 1.84 and 1.86 Å; nearest metal In at 2.80 Å", "moved_from_there_Å": 0.22, "s_electrons_gained_in_r²SCAN": 0.06, "in_the_perfect_film_in_r²SCAN": {"C_Q_MHz": 9.8, "η": 0.96}, "C_Q_MHz": {"r²SCAN": 11.7, "LAK": 11.5, "HSE06": 12.1}, "η": {"r²SCAN": 0.57, "LAK": 0.66, "HSE06": 0.56}}], "other_atoms_within_4_Å": {"columns": "the atom (and its neighbours), its distance from the defect in Å, C_Q in MHz in the perfect film in r²SCAN, the same here in r²SCAN, LAK and HSE06, and η here in r²SCAN", "rows": ["Zn 62 (4 O, was 5 O) 1.81 -18.4 6.6 6.6 6.8 0.81", "O 97 (In2Ga) 2.76 3.75 -3.57 -3.35 -3.63 0.89", "O 105 (GaZn3) 2.85 1.75 -1.13 -1.07 -1.25 0.07", "O 110 (In2Ga) 2.89 4.92 5.06 4.73 5.33 0.05", "O 96 (In2GaZn) 2.93 -2.87 -2.60 -2.50 -2.77 0.67", "O 86 (InGa2) 2.95 5.03 4.94 4.69 5.09 0.54", "O 160 (Ga2Zn) 3.06 4.96 5.22 4.88 5.36 0.35", "O 164 (InZn3) 3.37 -1.59 -1.49 -1.46 -1.49 0.56", "Zn 69 (4 O) 3.40 14.9 16.2 16.5 16.6 0.67", "Ga 32 (4 O) 3.51 7.0 7.2 7.1 7.4 0.32", "O 159 (In2Zn2) 3.51 1.44 -1.68 -1.66 -1.67 0.69", "O 127 (InGa2) 3.52 5.49 5.22 4.88 5.43 0.75", "Ga 52 (4 O) 3.62 20.1 19.2 19.4 20.1 0.47", "O 165 (In2Ga2) 3.67 3.27 3.40 3.21 3.50 0.55", "Zn 54 (4 O) 3.77 21.1 19.5 19.9 20.0 0.87", "O 84 (InGa2Zn) 3.80 4.24 4.27 4.09 4.33 0.41", "O 130 (InGaZn2) 3.87 1.60 -1.46 -1.40 -1.43 0.96", "O 140 (In3Zn) 3.88 -2.71 -2.50 -2.30 -2.66 0.45", "Ga 44 (4 O) 3.96 -11.8 -11.1 -11.1 -11.6 0.16"]}, "run_times": ["r²SCAN ground state, with core levels and field gradients, in VASP, 2 runs (170 to 171 atoms): 688 to 829 s each on 16 vCPUs (AMD EPYC, Intel Xeon).", "LAK ground state, with core levels and field gradients, in VASP (170 atoms): 621 s on 16 vCPUs (Intel Xeon).", "HSE06 ground state, with core levels and field gradients, in VASP (170 atoms): 3,474 s on 16 vCPUs (AMD EPYC)."]}